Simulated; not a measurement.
{"formula": "Hf4Zr4In3", "space_group": "Immm", "property": "orbital make-up of the electronic states", "method": {"name": "r²SCAN, with Löwdin's projections of the states", "program": "our DFT code", "known_error": "In our tests on 61 crystals, our DFT code and VASP agreed within 0.05 eV on a centre and 1 point on a share nine times in ten, but another choice of orbitals often changes a share by 10 to 60% of itself, and typically moves a centre by 0.1 eV, or by 0.3 for an early metal's d and 0.7 for a metal's p."}, "notes": ["Our DFT code projects the states on free atoms' orbitals, made orthogonal by Löwdin's method, and our own script averages over energy, so counts and shares are approximate.", "A shell's centre is the mean energy of the middle 80% of its filled states, over all its element's atoms, and its marks are the means around their 10% and 90% points. Its count includes its share of the bonds, so a formally empty shell has one too.", "Energies are from the Fermi level, and states are counted down to −17 eV. A shell may have gaps between its marks, so its centre is a mean and needn't be a level. Weight in a distant band can pull a mark far out, and the centre too.", "Densities of states are of both spins, and are converged to about 5%, except beside narrow peaks and in dips. Those at the Fermi level are averaged over about 0.1 eV, so beside a steep edge they take in its tail.", "The rest of the states lies in shells that aren't named, such as most elements' outer s, or in no orbital, as between the atoms. Most metals' empty p shells aren't projected on, so their neighbours' counts and shares take in part of that weight.", "These states are calculated without spin–orbit coupling, which would split Hf 5d and In 5p."], "values": {"filled_shells": {"Hf 5d": {"electrons_per_atom": 3.0, "centre_eV": -1.51, "lower_mark_eV": -3.6, "upper_mark_eV": -0.4}, "Zr 4d": {"electrons_per_atom": 3.1, "centre_eV": -1.44, "lower_mark_eV": -3.9, "upper_mark_eV": -0.3}, "In 5s": {"electrons_per_atom": 1.1, "centre_eV": -6.1, "lower_mark_eV": -7.7, "upper_mark_eV": -3.2}, "In 5p": {"electrons_per_atom": 2.4, "centre_eV": -2.45, "lower_mark_eV": -5.4, "upper_mark_eV": -0.6}}, "states_at_the_fermi_level_per_eV_per_atom": 0.63, "mean_states_per_eV_per_atom_in_ranges_from_the_fermi_level": {"−1.5 to 0 eV": 1.02, "−0.3 to 0 eV": 0.75, "0 to 0.3 eV": 0.99, "0 to 1.5 eV": 0.81}, "shares_at_the_fermi_level_percent": {"Zr 4d": 46, "Hf 5d": 36, "In 5p": 10, "In 5s": 1, "the rest": 7}, "states_at_the_fermi_level_per_eV_per_atom_of_its_element": {"Hf 5d": 0.63, "Zr 4d": 0.8, "In 5s": 0.022, "In 5p": 0.22}}, "structure": {"cell": {"a": 3.303, "b": 4.154, "c": 35.891}, "sites": [["Hf", "4i", 0, 0, 0.0921], ["Hf", "4i", 0, 0, 0.2702], ["Zr", "4i", 0, 0, 0.1822], ["Zr", "4i", 0, 0, 0.4545], ["In", "2a", 0, 0, 0], ["In", "4i", 0, 0, 0.3639]], "relaxed_in": "r²SCAN", "starting_structure": "a calculated one from the Alexandria database"}, "ground_state": {"method": "r²SCAN", "program": "our DFT code", "energy_above_hull_meV_per_atom": 47, "magnetic_order": "none"}, "notes_on_the_results": {"notes": ["Within 1.5 eV of the Fermi level the density of states, per eV and atom and averaged over about 0.1 eV, is highest (1.26) at −0.55 eV. It stays above half of that from −2.23 to −0.08 eV, which reaches beyond those 1.5 eV. Within 1.5 eV of the Fermi level it is lowest (0.61) at +1.15 eV."]}, "run_times": {"this_property": ["Our DFT code, r²SCAN single point with density of states (11 atoms, 11×11×11 k-mesh, 20×20×20 k-mesh for the density of states): 5.5 min on 16 vCPUs (Intel Xeon)."]}}